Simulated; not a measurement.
{"formula": "GeSb2Te4", "space_group": "R3m", "property": "point defect", "of": {"defect": "interstitial Ge"}, "method": {"name": "HSE06 supercell at one k-point, with the atoms held where r²SCAN+rVV10 left them after a search in PBEsol, and corrected for its size", "program": "VASP 6.6.1, with our DFT code for the band gap and the permittivities, our DFT code for the step to the valence-band top, and pydefect 0.10.1 for the correction", "known_error": "This sort of defect wasn't checked systematically, but donors' levels deeper than 0.1 eV were 0.3 eV from measured ones on average, and anion vacancies' 0.5 eV. Any check of this hybrid's levels against measurement, here or in the notes, used r²SCAN's step from the supercell's highest filled level to the valence-band top. None was repeated with the hybrid's own step, which is used here. That step is calculated in our DFT code, and is taken to be the same in VASP. At its one k-point the perfect supercell has relaxed to a structure that differs by 0.06 Å (root mean square) from the crystal's own cell. The band edges are that cell's, and the supercell's may differ, so the levels' places in the gap are less sure."}, "notes": ["Only its likeliest places were calculated, so a lower one may have been missed. Only the nearest neighbours are listed, so longer bonds may be left out.", "The remaining notes are on the crystal's structure and ground state.", "Without spin–orbit coupling, a narrow gap in r²SCAN+rVV10 of a compound of Sb, Te, Hg or Tl can be too wide as well as too narrow.", "With spin–orbit coupling a gap in r²SCAN+rVV10 is usually too narrow, so it needn't be nearer the real one than the gap without."], "caution": "Some of these results are doubtful; see the notes after them.", "structure": {"cell": {"a": 4.223, "c": 42.779}, "sites": [["Ge", "3a", 0, 0, 0], ["Sb", "3a", 0, 0, 0.2422], ["Sb", "3a", 0, 0, 0.4816], ["Te", "3a", 0, 0, 0.1081], ["Te", "3a", 0, 0, 0.3663], ["Te", "3a", 0, 0, 0.6164], ["Te", "3a", 0, 0, 0.8624]], "relaxed_in": "r²SCAN+rVV10", "starting_structure": "a calculated one from the Materials Project"}, "values": {"host_band_gap_eV": 0.4, "stable_charges": [2, 0], "further_charges_may_be_stable": true, "transition_levels": [{"charges": "+2/0", "above_valence_band_eV": 0.3, "below_conduction_band_eV": 0.1}]}, "ground_state": {"method": "r²SCAN+rVV10", "program": "our DFT code", "energy_above_hull_meV_per_atom": 17, "magnetic_order": "none"}, "notes_on_the_results": {"notes": ["Charges from +4 to 0 were calculated, in a supercell of 49 atoms whose images lie 11.2 Å apart. There, at one mean-value k-point, away from Γ, VASP relaxed 18 defect structures with PBEsol, and then, with r²SCAN+rVV10, the best at each charge that the defect held. A relaxation stops, often at its first step in the second functional, once it is predicted to gain under 4 meV more in the first or 8 meV in the second, and that gain is counted. One that runs out of steps may have up to 50 meV left. The size correction (after Kumagai and Oba) uses a static permittivity of 23 to 141 by axis, from our DFT code's perturbation theory with r²SCAN. That functional gives this crystal a direct gap of only 0.33 eV, so the permittivity is a rough one, from a coarse k-mesh that avoids the points of high symmetry.", "VASP then ran HSE06 on four of the defect's structures and on the perfect cell, with the atoms held. Those are the states that were stable in r²SCAN or might become so, and the hybrid hasn't tested any other charge. The valence-band top is the perfect cell's highest level, moved by HSE06's own step from its k-point to the true top, and the gap of 0.4 eV is HSE06's by our DFT code. Spin–orbit coupling is left out, and may narrow that gap by up to a few tenths of an eV. The step from the perfect cell's highest filled level to the valence-band top is 0.42 eV, by two HSE06 runs in our DFT code on r²SCAN+rVV10's structures: the perfect supercell at its one k-point, and the crystal's own cell on a k-mesh. Having only one k-point shifts that level, usually downwards through the exact exchange, and counting the step from it cancels that error.", "As the Fermi level rises through the gap, the defect's charge goes from +2 to 0. (+2/0) lies 0.30 eV above the valence-band top and 0.10 eV below the conduction-band bottom. It takes more than one electron at once, but there the charge +1 lies 0.09 eV higher, so near that a negative U isn't shown. No negative state was found to be stable in the gap.", "Counting from the valence-band top, the study from r²SCAN+rVV10's energies, in the same gap, has (+2/0) at 0.31 eV.", "At a charge of +2, it has 6 Te at 2.89 to 2.97 Å. At a charge of 0, it has 4 Te at 2.72 to 3.25 Å and 1 Sb at 2.81 Å, and one Te atom has moved 1.2 Å off its site.", "No run was made at a negative charge, since the search stops where PBEsol shows no level of the defect's own for more electrons, so such a state isn't ruled out. That near the valence-band top, and at so high a charge, (+2/0) may not lie in the gap at all, given the error of the correction for the cell's size.", "The remaining notes are on the crystal's structure and ground state.", "The crystal's relaxation moved far from the starting structure.", "Another structure of this formula, one from Alexandria in space group R-3m, lies 9 meV per atom below the crystal."]}, "run_times": {"this_property": ["Our DFT code, r²SCAN single point, 2 runs (7 atoms): 5 s (49 k-points) and 11 s (196 k-points) on 4 vCPUs (AMD EPYC).", "Our DFT code, r²SCAN single point with band energies, 7 runs (7 atoms): from 9 s (100 k-points, bands at 4 k-points) to 18 s (121 k-points, bands at 88 k-points) on 4 vCPUs (AMD EPYC), summing to 84 s.", "Our DFT code, HSE06 single point with band energies, 2 runs (7 atoms, 100 k-points): 30 min (bands at 3 k-points) and 34 min (bands at 5 k-points) on 16 vCPUs (AMD EPYC).", "Our DFT code, r²SCAN DFPT permittivity and Born charges with their ground state (7 atoms, 49 k-points): 7.0 min on 4 vCPUs (AMD EPYC).", "Our DFT code, r²SCAN DFPT Γ-point phonons with their ground state (7 atoms, 49 k-points): 7.3 min on 16 vCPUs (AMD EPYC).", "pydefect, finite-size charge corrections, 20 runs: 2 to 3 s each on 4 vCPUs, summing to 51 s.", "Our DFT code, HSE06 single point of the perfect supercell for the step to the valence-band top (49 atoms, 1 k-point): 88 s on 16 vCPUs (Intel Xeon).", "Our DFT code, HSE06 single point with band edges for the step to the valence-band top (7 atoms, 98 k-points): 51 s on 16 vCPUs (Intel Xeon).", "Its runs, timed or not, include those on the perfect crystal, and the semilocal search for the defect's structures."]}}